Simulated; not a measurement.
{"formula": "C14H19N3", "space_group": "P2_1", "property": "spin–orbit splittings at the band edges", "method": {"name": "r²SCAN with spin–orbit coupling", "program": "dft", "known_error": "In our tests on 11 semiconductors with no atom heavier than tellurium, r²SCAN's split-off energies were typically 5% under the measured ones (in Carrier and Wei, arXiv:cond-mat/0403409), while its gaps are usually too narrow, and its spin splittings have had only one test against measurement (Sakano et al., arXiv:1205.3005)."}, "notes": ["The bands, and so the gap, were made self-consistent with spin–orbit coupling, with no atom moved.", "Coordinates of k are in the reciprocal axes of the conventional cell.", "The remaining notes are on the crystal's structure and ground state.", "In a crystal of molecules, the gap in r²SCAN+rVV10 was typically 35 to 45% narrower than by G₀W₀ in our tests."], "values": {"r²SCAN_gap_without_the_coupling_eV": 3.26, "r²SCAN_gap_with_the_coupling_eV": 3.26, "valence_top_at": "zone-boundary point k = (0.5, 0, −0.5)", "conduction_bottom_at": "Γ", "valence_spin_splitting_meV": 0, "valence_spin_splitting_coefficient_α_eV_Å": "under 0.05", "conduction_spin_splitting_meV": 0, "conduction_spin_splitting_coefficient_α_eV_Å": "under 0.05"}, "structure": {"cell": {"a": 7.721, "b": 5.772, "c": 13.718, "beta": 94.95}, "sites": [["C", "2a", 0.0046, 0, 0.236], ["C", "2a", 0.133, 0.5588, 0.0498], ["C", "2a", 0.1349, 0.3969, 0.2641], ["C", "2a", 0.1487, 0.5481, 0.4364], ["C", "2a", 0.1761, 0.7911, 0.7874], ["C", "2a", 0.1979, 0.5307, 0.5361], ["C", "2a", 0.1993, 0.3799, 0.3714], ["C", "2a", 0.2602, 0.5845, 0.8067], ["C", "2a", 0.2785, 0.3663, 0.1936], ["C", "2a", 0.2972, 0.3434, 0.5719], ["C", "2a", 0.3015, 0.1946, 0.4081], ["C", "2a", 0.3184, 0.2309, 0.0304], ["C", "2a", 0.3493, 0.1757, 0.5078], ["C", "2a", 0.4144, 0.5585, 0.211], ["H", "2a", 0.0451, 0.6407, 0.0975], ["H", "2a", 0.0683, 0.6924, 0.4091], ["H", "2a", 0.0587, 0.5212, 0.9803], ["H", "2a", 0.0746, 0.5662, 0.2517], ["H", "2a", 0.1256, 0.9106, 0.2541], ["H", "2a", 0.1582, 0.6632, 0.5856], ["H", "2a", 0.2152, 0.9707, 0.7907], ["H", "2a", 0.2345, 0.6852, 0.0345], ["H", "2a", 0.2523, 0.2107, 0.9573], ["H", "2a", 0.3323, 0.3286, 0.6498], ["H", "2a", 0.3428, 0.2002, 0.2111], ["H", "2a", 0.3454, 0.0624, 0.3596], ["H", "2a", 0.3526, 0.0588, 0.0593], ["H", "2a", 0.3535, 0.7298, 0.2075], ["H", "2a", 0.3949, 0.5563, 0.8317], ["H", "2a", 0.4279, 0.0298, 0.5348], ["H", "2a", 0.4405, 0.327, 0.0226], ["H", "2a", 0.4865, 0.5399, 0.2825], ["H", "2a", 0.5073, 0.5534, 0.1554], ["N", "2a", 0.0069, 0.7331, 0.7598], ["N", "2a", 0.1462, 0.4028, 0.792], ["N", "2a", 0.2027, 0.3445, 0.0929]], "relaxed_in": "r²SCAN+rVV10", "starting_structure": "a measured one from the Crystallography Open Database"}, "ground_state": {"method": "r²SCAN+rVV10", "program": "dft", "energy_above_hull_meV_per_atom": 158, "magnetic_order": "none"}, "notes_on_the_results": {"notes": ["Without the coupling, neither edge is a threefold level that lies clear of the other bands, so no split-off energy is given.", "Spins at the valence edge: the band's two branches lie within 1 meV of each other. Near the zone-boundary point k = (0.5, 0, −0.5) they have no splitting that is linear in k, or one with a coefficient under 0.05 eV Å.", "Spins at the conduction edge: the band's two branches lie within 1 meV of each other. Near Γ they have no splitting that is linear in k, or one with a coefficient under 0.05 eV Å.", "The remaining notes are on the crystal's structure and ground state.", "Its volume ends 6% smaller than in the measured structure from which it began. The calculation leaves out thermal and zero-point expansion."]}, "run_times": {"this_property": ["r²SCAN single point, 2 runs (72 atoms): 12 s (18 k-points) and 35 s (80 k-points) on 16 vCPUs (Intel Xeon).", "r²SCAN single point with band energies, 2 runs (72 atoms, 18 k-points): 37 s (bands at 57 k-points) and 50 s (bands at 89 k-points) on 16 vCPUs (Intel Xeon).", "r²SCAN+SOC single point with band energies (72 atoms, 18 k-points, with a search for the band edges over many further k-points): 3.9 min on 16 vCPUs (Intel Xeon).", "Together these used 98 vCPU-minutes."]}}